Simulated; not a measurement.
{"formula": "SrCaAu4", "space_group": "Immm", "property": "electric field gradients and quadrupole couplings", "method": {"name": "r²SCAN", "program": "dft", "known_error": "These runs use's own PAW data, which differ from the ground state's."}, "notes": ["The gradients are for atoms at rest. Vzz is the tensor's principal value of largest size. A coupling is the size of eQVzz/h, for the isotope's tabulated quadrupole moment Q (Stone, IAEA, INDC(NDS)-0833, 2021).", "Spin–orbit coupling is left out, which can move the gradients at and beside Au. In our tests it moved some heavy elements' by next to nothing, and Bi's in Bi₂Se₃ by over half."], "caution": "Some of these results are doubtful; see the notes after them.", "structure": {"cell": {"a": 4.587, "b": 7.494, "c": 8.386}, "sites": [["Sr", "2a", 0, 0, 0], ["Ca", "2d", 0.5, 0, 0.5], ["Au", "8l", 0, 0.2265, 0.3369]], "relaxed_in": "r²SCAN", "starting_structure": "a calculated one from the Alexandria database"}, "values": {"sites": {"Sr": {"Vzz_1e21_V_per_m2": 1.47, "asymmetry": 0.47, "isotope": "87Sr", "quadrupole_coupling_size_MHz": 10.9, "highest_NQR_line_MHz": 1.78}, "Ca": {"Vzz_1e21_V_per_m2": -1.56, "asymmetry": 0.45, "isotope": "43Ca", "quadrupole_coupling_size_MHz": 1.54, "highest_NQR_line_MHz": 0.323}, "Au": {"Vzz_1e21_V_per_m2": 23.4, "asymmetry": 0.27, "Vzz_axis": "at 82° to its shortest bond (to Au)", "isotope": "197Au", "quadrupole_coupling_size_MHz": 310, "highest_NQR_line_MHz": 157}}}, "ground_state": {"method": "r²SCAN", "program": "dft", "energy_above_hull_meV_per_atom": 15, "magnetic_order": "none"}, "notes_on_the_results": {"notes": ["By Löwdin's projections in the DFT code, Au's d orbitals hold 9.75 electrons, and dxy + dx²−y² − (dxz + dyz)/2 − dz² is −0.03, with z along the axis of Vzz. These counts move charge from anions to cations, so they compare only between sites with like neighbours, and to about 0.03 electron. A positive imbalance makes Vzz more positive, but uneven p orbitals, which aren't counted, often outweigh it.", "The gradient at Au is less sure than the known error says. Those of linear gold(I) were 11 to 38% too small, and those of square-planar gold(III) up to 1.9 mm/s off, most of all where the measured one is near zero.", "At Sr and Ca, a coarser mesh of k-points may change the gradient by up to a quarter, or by 0.04 × 10²¹ V/m² where it is small.", "The remaining notes are on the crystal's structure and ground state.", "Another structure of this formula, one built by analogy with a form of BaCaAu₄, in space group P6/mmm, lies 10 meV per atom below the crystal."]}, "run_times": {"this_property": ["r²SCAN single point with electric field gradients (6 atoms, 2,880 k-points): 2.1 min on 4 vCPUs (Intel Xeon).", "r²SCAN single point with electric field gradients on a coarser k-mesh as a check (6 atoms, 1,440 k-points): 45 s on 4 vCPUs (Intel Xeon).", "r²SCAN single point (6 atoms, 648 k-points): 24 s on 4 vCPUs (AMD EPYC).", "Together these used 13 vCPU-minutes."]}}